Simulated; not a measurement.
{"formula": "Li2CO3", "space_group": "C2/c", "property": "lattice thermal conductivity", "of": {"temperature_K": 300}, "method": {"name": "the phonons' Boltzmann equation with three-phonon, four-phonon and isotope scattering, and wave-like tunnelling between branches, on forces from r²SCAN", "program": "The DFT code, and phono3py 4.13, with our own scripts for the force constants, the four-phonon rates and the isotopes' scattering", "known_error": "In our test of r²SCAN near 300 K on 44 crystals that are bonded in three dimensions, it lay typically 13% above single crystals' measured values and 50% above polycrystals', and one in ten was off by a factor of 2. Our first tests had four-phonon rates from the quartic constants alone. With this record's method, on r²SCAN's or r²SCAN+rVV10's forces from the DFT code, 68 crystals' conductivities near 300 K lay a median of 12% above their measured values, and missed them by a factor of 1.3 on average. Most of those have no molecular ion."}, "notes": ["The conductivity is a mean over directions, for the perfect lattice as it is at 0 K, whether or not that survives to this temperature.", "The force constants were fitted to the forces in 118 randomly displaced supercells, with Born charges found by perturbation theory with r²SCAN.", "The strongest bonds set the cubic forces' share, which says little of a loosely held atom.", "The carriers' medians are weighted by the heat that each mode carries, and that of the free path needn't be the product of the other two. These medians follow whichever modes still carry the heat, so more scattering can raise them.", "Branches are counted from the lowest at each wavevector.", "The phonons' mesh has 630 wavevectors, and a listed mode's share of the heat is that of all its equivalent wavevectors together. The modes nearest Γ also stand for the longer waves that the mesh misses, so their shares, and those of the lowest frequencies, depend on the mesh. The four-phonon rates are sampled at random, so the lifetime and share of a mode that is scattered mostly that way can be far off.", "Tunnelling between branches is in the conductivity, and is left out of the shares of the heat and of the medians.", "The crystal is taken as perfectly ordered, and any mixing of its elements on one kind of site, as in a solid solution, would usually lower the conductivity, and greatly if their masses differ widely.", "An element's sites are numbered in the order in which the structure lists them.", "Wavevectors q are in the reciprocal axes of the conventional cell.", "The remaining notes are on the crystal's structure and ground state.", "The gap in r²SCAN is typically 20 to 30% too narrow, by our tests."], "caution": "The crystal's structure or ground state is in some doubt; see the notes after the results.", "values": {"conductivity_W_per_m_K": 10, "conductivity_by_axis_W_per_m_K": {"a": 13, "b": 11, "c": 7.0}, "principal_conductivities_W_per_m_K": [6.9, 11, 13], "isotopically_pure_conductivity_W_per_m_K": 11, "conductivity_in_100_nm_grains_W_per_m_K": 7.4, "conductivity_by_axis_within_one_100_nm_grain_W_per_m_K": {"a": 8.8, "b": 7.8, "c": 5.5}, "frequency_below_which_heat_is_carried_in_100_nm_grains_cm-1": {"50%": 111, "90%": 212}, "percent_of_heat_by_the_lowest_three_branches_in_100_nm_grains": 56, "lattice_thermal_diffusivity_mm2_per_s": 4.0, "isochoric_heat_capacity_MJ_per_m3_K": 2.63, "heat_carriers": {"median_free_path_nm": 27, "median_speed_km_per_s": 3.8, "median_lifetime_ps": 6.7, "percent_of_heat_capacity_that_carries_half_the_heat": 1.5}, "frequency_below_which_heat_is_carried_cm-1": {"50%": 88, "90%": 192}, "percent_of_heat_by_frequency_cm-1": {"0 to 50": 19, "50 to 75": 18, "75 to 100": 18, "100 to 125": 11, "125 to 150": 11, "150 to 175": 9, "175 to 200": 5, "200 to 225": 3, "225 to 250": 2, "over 250": 4}, "percent_of_heat_by_branch": {"1": 23, "2": 24, "3": 20, "4": 7, "5": 7, "6": 5, "7 to 36": 13}, "modes_that_carry_the_most_heat": [{"branch": 1, "at": "q = (0, 0, 1/7)", "equivalent_wavevectors": 2, "frequency_cm-1": 26, "speed_km_per_s": 5.4, "lifetime_ps": 60, "percent_of_heat": 3.7}, {"branch": 3, "at": "q = (0, 1/9, 0)", "equivalent_wavevectors": 2, "frequency_cm-1": 65, "speed_km_per_s": 8.4, "lifetime_ps": 20, "percent_of_heat": 2.6}, {"branch": 3, "at": "q = (1/5, 0, 0)", "equivalent_wavevectors": 2, "frequency_cm-1": 75, "speed_km_per_s": 8.3, "lifetime_ps": 16, "percent_of_heat": 2.4}, {"branch": 3, "at": "q = (0, 1/9, 1/7)", "equivalent_wavevectors": 4, "frequency_cm-1": 77, "speed_km_per_s": 7.8, "lifetime_ps": 11, "percent_of_heat": 2.4}, {"branch": 3, "at": "q = (1/5, 1/9, −1/7)", "equivalent_wavevectors": 4, "frequency_cm-1": 88, "speed_km_per_s": 8.1, "lifetime_ps": 8.6, "percent_of_heat": 2.0}, {"branch": 3, "at": "q = (1/5, 0, −1/7)", "equivalent_wavevectors": 2, "frequency_cm-1": 61, "speed_km_per_s": 7.3, "lifetime_ps": 17, "percent_of_heat": 2.0}, {"branch": 2, "at": "q = (1/5, 1/9, 0)", "equivalent_wavevectors": 4, "frequency_cm-1": 53, "speed_km_per_s": 4.6, "lifetime_ps": 26, "percent_of_heat": 1.9}, {"branch": 2, "at": "q = (0, 0, 1/7)", "equivalent_wavevectors": 2, "frequency_cm-1": 29, "speed_km_per_s": 4.1, "lifetime_ps": 48, "percent_of_heat": 1.7}], "heat_capacity_weighted_anharmonic_linewidth_percent_of_frequency": 2.2, "cubic_forces_at_classical_thermal_displacements_percent_of_harmonic": 14, "four_phonon_percent_of_heat_carrying_phonons_scattering": 15, "tunnelling_percent_of_conductivity": 3}, "measured": ["Measured: thermal conductivity 1.463 W/(m K) (solid)."], "structure": {"cell": {"a": 8.313, "b": 4.971, "c": 6.127, "beta": 114.12}, "sites": [["Li", "8f", 0.1971, 0.0523, 0.3368], ["C", "4e", 0, 0.5659, 0.25], ["O", "4e", 0, 0.8219, 0.25], ["O", "8f", 0.1467, 0.4352, 0.3135]], "relaxed_in": "r²SCAN", "starting_structure": "a measured one from the Crystallography Open Database"}, "ground_state": {"method": "r²SCAN", "program": "dft", "energy_above_hull_meV_per_atom": 0, "magnetic_order": "none"}, "notes_on_the_results": {"notes": ["The isotopes' scattering is by Tamura's formula, with each atom's density of modes from our own sum over 27,777 wavevectors, in place of phono3py's widths.", "The four-phonon rates are our own sum of the golden rule. Beside the quartic constants, their amplitude has the cubic ones in second order, which cancel much of the quartic term where stiff bonds swing.", "Resonances, which the three-phonon rates already count, are subtracted from the four-phonon ones, and a rate that then falls below zero is set to zero.", "The direction of the lowest principal value lies 7° from c.", "The conductivity would be 19% higher without four-phonon scattering, and 1% lower in the relaxation-time approximation.", "Our own correction for the longest sound waves, which phono3py's mesh samples poorly, gives 13% of the conductivity.", "The grains' walls are taken to scatter every phonon. The conductivity in grains includes 0.35 W/(m K) of tunnelling, which was calculated again with the walls' scattering added to the modes' widths. The values by axis within one grain include tunnelling.", "Tunnelling isn't calculated again for the mean values without four-phonon scattering and with one isotope of each element, but is held at 0.35 W/(m K).", "By the fitted force constants, the lowest optical mode at Γ is 98 cm⁻¹, with 81% of its kinetic energy on O (56% on O1 and 24% on O2) and 12% on C; and the lowest mode of the waves that double the cell, at q = (0, 0, 1/2), is 77 cm⁻¹, with 68% of its kinetic energy on O (37% on O2 and 31% on O1), 16% on C and 15% on Li. A mode can be low because its atoms are heavy, so these shares needn't show which atom is held most loosely.", "A separate calculation of its harmonic spectrum, by frozen waves, found no imaginary mode at its own wavevectors.", "The remaining notes are on the crystal's structure and ground state.", "Learned potentials relaxed some other structures of this formula and put them higher, and DFT didn't calculate them, so one may still be lower."]}, "run_times": {"this_property": ["Drawing of randomly displaced supercells: 1 s on 4 vCPUs (AMD EPYC).", "r²SCAN single point, 22 runs: from 5 s (60 atoms, 2×2×2 k-mesh) to 10 s (60 atoms, 12 k-points) on 16 vCPUs (AMD EPYC), summing to 2.8 min.", "r²SCAN single point, 100 runs: from 7 s (36 atoms, 6 k-points) to 18 s (48 atoms, 12 k-points) on 4 vCPUs (AMD EPYC), summing to 18 min.", "r²SCAN DFPT permittivity and Born charges with their ground state (12 atoms, 72 k-points, further k-points of its own for the field's response): 6 s on 16 vCPUs (AMD EPYC).", "phono3py and our own script, phonon Boltzmann transport with three-phonon scattering and randomly sampled four-phonon processes, after a fit of force constants to given forces (12 atoms, 630 three-phonon q-points): 12 min on 16 vCPUs (AMD EPYC).", "Together these used 5.3 vCPU-hours."]}}